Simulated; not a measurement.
{"formula": "TaCrGa", "space_group": "Imma", "property": "plasma frequency and Fermi velocity", "method": {"name": "r²SCAN", "program": "The DFT code and BoltzTraP2 26.3.1", "known_error": "In our tests on 28 metals, its plasma frequencies missed the measured ones by 13% in the median and were mostly too high, most of all in the magnets Fe and FeSn, at 1.7 and 2.6 times the measured."}, "notes": ["BoltzTraP2 interpolated the bands from 490 irreducible k-points. The sums over the Fermi surface are at 300 K, without spin–orbit coupling. The plasma frequency is Drude's, unscreened. All electrons are taken to have one mean free path λ, which isn't calculated. Correlations that make electrons heavier are left out.", "These are the figures of the magnetic order that is given, and can change much with that order.", "The remaining notes are on the crystal's structure and ground state.", "r²SCAN puts the magnetic metals Cr, Fe and Co too low in energy beside many of their compounds, so one that has been made can seem unstable, most of all where that element is among its competing phases.", "r²SCAN can give a metal moments that are too large, or that the real one lacks, and can choose the wrong order."], "structure": {"cell": {"a": 4.926, "b": 5.096, "c": 7.099}, "sites": [["Ta", "4e", 0, 0.25, 0.629], ["Cr", "4c", 0.25, 0.25, 0.25], ["Ga", "4a", 0, 0, 0]], "relaxed_in": "r²SCAN", "starting_structure": "a calculated one from the Alexandria database"}, "values": {"plasma_frequency_eV": 2.26, "rms_fermi_velocity_1e5_m_per_s": 2.25, "resistivity_times_mean_free_path_1e-16_ohm_m2": 22.6, "lowest_plasma_frequency_eV": 1.56, "highest_plasma_frequency_eV": 3.01, "resistivity_times_mean_free_path_along_best_axis_1e-16_ohm_m2": 13.3, "resistivity_times_mean_free_path_along_worst_axis_1e-16_ohm_m2": 44.1}, "ground_state": {"method": "r²SCAN", "program": "dft", "energy_above_hull_meV_per_atom": 77, "magnetic_order": "antiferromagnetic"}, "notes_on_the_results": {"notes": ["The plasma frequency is 3.01 eV along b, 1.96 along c and 1.56 along a, with a root mean square of 2.26. On their own k-mesh, these sums have 0.57 states per eV and atom at the Fermi level.", "The resistivity times λ is 13.3 × 10⁻¹⁶ Ω m² along b, 28.8 along c and 44.1 along a, with a harmonic mean of 22.6."]}, "run_times": {"this_property": ["r²SCAN single point with band energies, 5 runs (12 atoms, 490 k-points, spin-polarised): from 28 s (bands at 216 k-points) to 80 s (bands at 320 k-points) on 16 vCPUs, summing to 3.5 min.", "BoltzTraP2, band interpolation and Boltzmann transport, 3 runs (12 atoms, 12 bands): from 4 s (84 irreducible k-points) to 5 s (490 irreducible k-points) on 4 vCPUs (Intel Xeon), summing to 13 s.", "Together these used 57 vCPU-minutes."]}}